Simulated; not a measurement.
{"formula": "Au2SeS", "space_group": "Cm", "property": "second-order optical susceptibility", "method": {"name": "r²SCAN perturbation theory to third order, for the electrons at low frequency with the ions held, on the structure from r²SCAN+rVV10", "program": "The DFT code, with our own scripts for the figures over directions", "known_error": "The error of these figures isn't known, since our tests against measurement counted no such run."}, "notes": ["The response has local fields but no excitons, and keeps r²SCAN's own gap, which is about 0.5 eV on its k-mesh, though a mesh can miss the band edges.", "The values leave out spin–orbit coupling."], "caution": "Some of these results are doubtful; see the notes after them.", "structure": {"cell": {"a": 8.284, "b": 3.59, "c": 6.262, "beta": 104.91}, "sites": [["Au", "2a", 0, 0, 0], ["Au", "2a", 0.4996, 0, 0.4857], ["Se", "2a", 0.1581, 0, 0.7236], ["S", "2a", 0.8529, 0, 0.2667]], "relaxed_in": "r²SCAN+rVV10", "starting_structure": "a calculated one from the Open Quantum Materials Database"}, "values": {"powder_d_pm_per_V": null, "largest_d_with_pump_and_harmonic_polarised_alike_pm_per_V": null}, "ground_state": {"method": "r²SCAN+rVV10", "program": "dft", "energy_above_hull_meV_per_atom": 4, "magnetic_order": "none"}, "notes_on_the_results": {"notes": ["This run failed a check, so its figures are only in these notes, as calculated, and aren't given as values. In r²SCAN+rVV10 the gap is only 0.25 eV, under our limit of 0.3 eV, below which a response of third order may be far off.", "d = χ⁽²⁾/2 in pm/V, with x along a, y along b and z normal to both: d₃₃ = +51.6, d₃₂ = +42.9, d₁₁ = +41.9, d₁₂ = +33.8, d₃₁ = +29.5, d₁₃ = +22.1, and symmetry gives the rest.", "Kurtz and Perry's root mean square over orientations, as for a powder, is 60.2 pm/V. With the pump and its harmonic polarised alike, d reaches 92.4 pm/V, at θ = 51° from z and φ = 43° from x.", "The electrons' refractive index at low frequency is 2.712 for light polarised at θ = 72° from z and φ = 180° from x; 3.721 at θ = 18° from z and φ = 0° from x; 4.070 along b (x lies along a, and z is normal to a and b). Miller's ratio, the powder's d over the cube of the mean susceptibility of 11.6, is 0.039 pm/V. The run bounds its own numerical error at 0.05 pm/V in an entry of d.", "The remaining notes are on the crystal's structure and ground state.", "In r²SCAN+rVV10, a gap as narrow as this crystal's is often half the real one, or less."]}, "run_times": {"this_property": ["r²SCAN DFPT Raman tensors and χ⁽²⁾ with their ground state (4 atoms, 196 k-points, 1,352-point k-mesh for the density and further k-points of its own for the field's response): 3.8 min on 16 vCPUs (AMD EPYC)."]}}